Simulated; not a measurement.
{"formula": "CaLa2PtO6", "space_group": "P2_1/c", "property": "quasiparticle band gap", "method": {"name": "G₀W₀ from r²SCAN, without phonons or spin–orbit coupling, but for the values that name the coupling", "program": "dft", "known_error": "In our tests on nine compounds of Fe, Co, Ni, Ru or Pt without moments, whose gaps are under 3 eV, G₀W₀ from r²SCAN missed the measured gap by 0.25 eV on average, and was usually too wide."}, "notes": ["For the gap with spin–orbit coupling, each band edge is moved as the coupling moves it in r²SCAN.", "Excitons absorb light below this gap: by some tens of meV in a covalent semiconductor, by up to several tenths of an eV in an oxide, and by 1 to 4 eV where molecular ions or separate groups, such as NO₂⁻ or VO₄³⁻, hold them.", "The DFT code gives the quasiparticle levels, and our own scripts extrapolate them in plane waves and k-points and interpolate them onto a denser mesh of k-points.", "Coordinates of k are in the reciprocal axes of the conventional cell."], "caution": "Some of these results are doubtful; see the notes after them.", "structure": {"cell": {"a": 5.689, "b": 5.939, "c": 9.909, "beta": 124.52}, "sites": [["Ca", "2a", 0, 0, 0], ["La", "4e", 0.266, 0.0572, 0.7491], ["Pt", "2d", 0.5, 0, 0.5], ["O", "4e", 0.1575, 0.0417, 0.2663], ["O", "4e", 0.2646, 0.6872, 0.0532], ["O", "4e", 0.3801, 0.2154, 0.0605]], "relaxed_in": "r²SCAN", "starting_structure": "a calculated one from the Alexandria database"}, "values": {"band_gap_eV": 4.43, "gap_type": "direct, or nearly so", "valence_top_at": "zone-boundary point k = (0.5, 0.5, −0.5)", "conduction_bottom_at": "zone-boundary point k = (0.5, 0.5, −0.5)", "least_direct_gap_eV": 4.43, "numerical_error_eV": 0.06, "quasiparticle_weight_at_valence_top": 0.77, "quasiparticle_weight_at_conduction_bottom": 0.79, "gap_between_the_same_states_in_r²SCAN_eV": 2.76, "gap_between_the_same_states_with_bare_exchange_eV": 12.6, "band_gap_with_spin_orbit_eV": 4.32, "least_direct_gap_with_spin_orbit_eV": 4.32}, "ground_state": {"method": "r²SCAN", "program": "dft", "energy_above_hull_meV_per_atom": 0, "band_gap_eV": 2.75, "band_gap_with_spin_orbit_eV": 2.65, "magnetic_order": "none"}, "notes_on_the_results": {"notes": ["Other k-points, in another valley or along a flat band, lie so near an edge in energy that whether the gap is direct is too close to tell. Taken at face value, the valence band is 0.01 eV lower at the zone-boundary point k = (0.5, 0, 0) than at the zone-boundary point k = (0.5, 0.5, −0.5).", "In r²SCAN the valence-band top is at the zone-boundary point k = (0.5, 0, 0), where G₀W₀'s band is too near its own top to tell which is higher.", "On 24 k-points, with the screening and the empty bands cut off at 100 eV, G₀W₀'s gap is an unconverged 4.31 eV. Extrapolating the mesh, from 8 and 24 points, changes that by 0.00 eV. Extrapolating the basis, by runs with harder PAW files and cutoffs of up to 260 eV on a coarser mesh, and by a remainder that is fitted to higher cutoffs in small cells, changes it by +0.12 eV. The numerical error is about ±0.06 eV, mostly from the basis."]}, "run_times": {"this_property": ["G₀W₀@r²SCAN quasiparticle energies with their ground state, 4 runs (20 atoms): from 9 s (2 k-points, 712 bands, 100 eV screening cutoff) to 36 s (2 k-points, 1,414 bands, 165 eV screening cutoff) on 4 vCPUs (AMD EPYC), summing to 93 s.", "G₀W₀@r²SCAN quasiparticle energies with their ground state, 2 runs (20 atoms): 28 s (2 k-points, 2,712 bands, 260 eV screening cutoff) and 41 s (24 k-points, 712 bands, 100 eV screening cutoff) on 16 vCPUs (AMD EPYC).", "r²SCAN single point with band energies (20 atoms, 36 k-points, bands at 8 k-points): 8 s on 4 vCPUs (AMD EPYC).", "r²SCAN+SOC single point with band energies (20 atoms, 36 k-points, with a search for the band edges over many further k-points): 51 s on 16 vCPUs (Intel Xeon).", "Together these used 39 vCPU-minutes."]}}